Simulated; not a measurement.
{"formula": "GdCuO3", "space_group": "Pnma", "property": "band gap and magnetic moments under pressure", "method": {"name": "r²SCAN, from cells of slightly less and more volume with the shape and atoms relaxed, at 0 K", "program": "dft", "known_error": "In our tests of r²SCAN on nine mostly stiff crystals without moments, the gap's dE/d ln V was on average 1.0 eV from the measured one and its dE/dP 7 meV per GPa, though a soft crystal's error per GPa can be many times that, and those tests say nothing of a magnet's slopes."}, "notes": ["The remaining notes are on the crystal's structure and ground state.", "r²SCAN can choose the wrong magnetic order, or give one to a crystal that really has none."], "caution": "Some of these results are doubtful; see the notes after them.", "values": {"gap_slope_with_pressure_meV_per_GPa": -5.7, "gap_slope_with_log_volume_eV": 0.66, "least_direct_gap_slope_with_log_volume_eV": null, "log_moment_slope_with_log_volume": 0.01, "hydrostatic_bulk_modulus_GPa": 117}, "structure": {"cell": {"a": 6.292, "b": 7.027, "c": 5.253}, "sites": [["Gd", "4c", 0.1034, 0.25, 0.4747], ["Cu", "4a", 0, 0, 0], ["O", "4c", 0.4608, 0.25, 0.6132], ["O", "8d", 0.1554, 0.5476, 0.7113]], "relaxed_in": "r²SCAN", "starting_structure": "a calculated one from the Open Quantum Materials Database"}, "ground_state": {"method": "r²SCAN", "program": "dft", "energy_above_hull_meV_per_atom": 28, "band_gap_eV": 0.4, "magnetic_order": "antiferromagnetic", "kind_of_order_is_decided_in_this_method": false}, "notes_on_the_results": {"notes": ["With 2% less and more volume (steps of 0.02 in ln V), and the shape and atoms relaxed, in the same magnetic order, the pressure changes by +2.45 and −2.24 GPa, which is a bulk modulus of 117 GPa. Each 1% of volume changes a by 0.73%, b by −0.06% and c by 0.33%.", "The r²SCAN gap changes by −15 meV when squeezed and by +12 meV when stretched, so dE/d ln V is 0.66 eV and dE/dP is −5.7 meV per GPa.", "The least direct gap changes by −47 meV when squeezed and by +10 meV when stretched. Those make no single slope. The squeezed side alone gives a dE/d ln V of 2.37 eV and the stretched side 0.51, and neither counts as a result.", "The integral of the spin density's size, which is 1.41 μB per atom, changes by −0.02% when squeezed and by +0.02% when stretched, so d ln m/d ln V is 0.01.", "A slope of under 1 eV in the volume is within the method's error, so even its sign is unsure.", "The remaining notes are on the crystal's structure and ground state.", "Learned potentials relaxed some other structures of this formula and put them higher, and DFT didn't calculate them, so one may still be lower.", "The magnetic order is undecided, since the lowest states are too close to rank with confidence.", "In r²SCAN, a gap as narrow as this crystal's is often half the real one, or less."]}, "run_times": {"this_property": ["r²SCAN relaxation in a fixed cell, 6 runs (20 atoms, 160 k-points, spin-polarised): from 40 s (2 steps) to 72 s (4 steps) on 16 vCPUs (AMD EPYC), summing to 6.1 min.", "r²SCAN single point with band energies, 3 runs (20 atoms, 160 k-points, spin-polarised): from 28 s (bands at 44 k-points) to 34 s (bands at 51 k-points) on 16 vCPUs (AMD EPYC), summing to 94 s.", "Together these used 2.1 vCPU-hours."]}}